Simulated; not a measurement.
{"formula": "ZnInGaO4", "space_group": "Cmcm", "property": "point defect", "of": {"defect": "Zn vacancy"}, "method": {"name": "HSE06 supercell at one k-point, with the atoms held where r²SCAN left them after a search in PBEsol, and corrected for its size", "program": "VASP 6.6.1, with our DFT code for the band gap and the permittivities, and pydefect 0.10.1 for the correction", "known_error": "This sort of defect wasn't checked systematically, but donors' levels deeper than 0.1 eV were 0.3 eV from measured ones on average, and anion vacancies' 0.5 eV; it binds localised holes less deeply than our study in r²SCAN, by up to 2 eV in the widest gaps."}, "notes": ["Charges from +2 to −2 were calculated, in a supercell of 84 atoms whose images lie 9.8 Å apart. There, at one mean-value k-point, away from Γ, VASP relaxed 30 defect structures with PBEsol, and then, with r²SCAN, the best at each charge that the defect held. A relaxation stops, often at its first step in the second functional, once it is predicted to gain under 4 meV more in the first or 8 meV in the second, and that gain is counted. One that runs out of steps may have up to 50 meV left. The size correction (after Kumagai and Oba) uses a static permittivity of 9 to 23 by axis.", "VASP then ran HSE06 on six of the defect's structures and on the perfect cell, with the atoms held. Those are the states that were stable in r²SCAN or might become so, and the hybrid hasn't tested any other charge. The valence-band top is the perfect cell's highest level, moved by r²SCAN's step from its k-point to the true top, and the gap of 2.7 eV is HSE06's by our DFT code.", "The remaining notes are on the crystal's structure and ground state.", "The gap of an oxide of Zn, Cd, In or tetravalent Sn in r²SCAN is often half the real one."], "caution": "Some of these results are doubtful; see the notes after them.", "values": {"stable_charges": null, "transition_levels": null}, "structure": {"cell": {"a": 5.797, "b": 8.96, "c": 6.419}, "sites": [["Zn", "4c", 0, 0.3383, 0.25], ["In", "4a", 0, 0, 0], ["Ga", "4c", 0, 0.6536, 0.25], ["O", "8f", 0, 0.2367, 0.5119], ["O", "8g", 0.2389, 0.5086, 0.25]], "relaxed_in": "r²SCAN", "starting_structure": "a calculated one from the Alexandria database"}, "ground_state": {"method": "r²SCAN", "program": "our DFT code", "energy_above_hull_meV_per_atom": 62, "magnetic_order": "none"}, "notes_on_the_results": {"notes": ["Its levels in HSE06 aren't settled, since not every run finished soundly.", "Counting from the valence-band top, the study from r²SCAN's energies, in the same gap, has (+2/0) at 0.27 eV; (0/−1) unsettled at 1.28 eV; (−1/−2) at 1.73 eV. That study's energy at a charge of −1 isn't plain r²SCAN's, whose self-interaction tends to spread a carrier. The trapped hole's energy is taken from its orbital, as calculated in the same structure without that carrier.", "These further numbers aren't settled. By HSE06's own states, at +2, +1, 0, −1 and −2, (+2/+1) lies 0.24 eV above the valence-band top, (+1/0) lies 0.42 eV above the valence-band top, (0/−1) lies 1.25 eV above the valence-band top and (−1/−2) lies 1.20 eV below the conduction-band bottom.", "The remaining notes are on the crystal's structure and ground state.", "Another structure of this formula, one from the Materials Project in space group R3m, lies 40 meV per atom below the crystal."]}, "run_times": {"this_property": ["Our DFT code, r²SCAN single point (14 atoms, 60 k-points): 9 s on 4 vCPUs (AMD EPYC).", "Our DFT code, HSE06 single point (14 atoms, 64 k-points): 37 s on 16 vCPUs (AMD EPYC).", "Our DFT code, r²SCAN single point with band energies (14 atoms, 180 k-points, bands at 4 k-points): 11 s on 4 vCPUs (AMD EPYC).", "Our DFT code, r²SCAN DFPT Γ-point phonons, permittivity and Born charges with their ground state (14 atoms, 96 k-points, further k-points of its own for the field's response): 45 s on 16 vCPUs (AMD EPYC).", "pydefect, finite-size charge corrections, 36 runs: 2 to 8 s each on 4 vCPUs, summing to 1.9 min.", "Its runs, timed or not, include those on the perfect crystal, and the semilocal search for the defect's structures."]}}